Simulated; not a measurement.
{"formula": "KAm2NbO6", "space_group": "C2/m", "property": "magnetic ground state among collinear orders", "method": {"name": "r²SCAN", "program": "dft", "known_error": "On compounds of Ce, Yb and the actinides in our tests, it told rightly whether a magnet has a net moment or is an antiferromagnet in 29 of 41, and gave moments to 30 of 43 that have no magnetic order."}, "notes": ["The moments are spins alone, and a site's is that within a sphere whose radius is about 0.4 of its atom's shortest bond.", "A label such as Am1 counts that element's sites, in the structure's order.", "The values with spin–orbit coupling rest on a further run, with no atom moved and the spins started along c. All the others leave it out.", "Nearly all the compounds of Am from which the hull is built are copies of like elements' compounds, so a missing competing phase is likelier than usual.", "A partly filled 5f shell has several states in r²SCAN, and a calculation can end in one that is up to 0.1 eV per atom above the lowest, with another gap and another ranking of the magnetic orders. In our tests against measurement, r²SCAN bound trivalent americium too weakly, by about 0.8 eV for each Am atom, and tetravalent by 0.4. So it can make americium divalent where it really isn't.", "The moments on americium are the spins alone, without the orbital moment. In trivalent americium, the usual kind, the orbital moment cancels the spin, so americium may really have no moment.", "r²SCAN puts the filled 5f levels of americium too high and the empty ones too low, so the real gap may be much wider than r²SCAN's, as it was by 1.5 to 2 eV in our tests of three dioxides.", "The ground state's band edges weren't searched for again with spin–orbit coupling, so its gap with that may be too wide. The ground state's two gaps alone don't show whether spin–orbit coupling has inverted the bands.", "With spin–orbit coupling a gap in r²SCAN is usually too narrow, unless the bands are inverted, so it needn't be nearer the real one than the gap without."], "caution": "Some of these results are doubtful; see the notes after them.", "structure": {"cell": {"a": 12.511, "b": 5.665, "c": 8.746, "beta": 105.95}, "sites": [["K", "4i", 0.1157, 0, 0.4798], ["Am", "4i", 0.1302, 0, 0.93], ["Am", "4i", 0.4112, 0, 0.796], ["Nb", "4i", 0.3412, 0, 0.2947], ["O", "4g", 0, 0.2494, 0], ["O", "4i", 0.3259, 0, 0.4973], ["O", "8j", 0.0469, 0.2666, 0.7106], ["O", "8j", 0.2354, 0.2361, 0.166]], "relaxed_in": "r²SCAN", "starting_structure": "a guess, made by putting other elements into another crystal's structure, with its cell estimated from like compounds, by learned potentials and a fit to DFT's volumes"}, "values": {"magnetic_order": "antiferromagnetic", "kind_of_order_is_decided_in_this_method": true, "net_moment_μB_per_formula_unit": 0.0, "site_moments_μB": {"Am1": [5.43, -5.43], "Am2": [5.37, -5.37]}, "with_spin_orbit": {"sizes_of_spin_moments_μB": {"Am": 5.22}}, "without_it_on_the_same_k_points": {"sizes_of_spin_moments_μB": {"Am": 5.4}}, "list_of_orders": [{"order": "the ground state's order (spins opposed in all of the Am2–Am2 pairs at 3.65 Å, none of the Am1–Am2 pairs at 3.84 Å, all at 4.00 Å and none of the Am2–Am2 pairs at 6.17 Å)", "energy_meV_per_magnetic_atom": -7.2}, {"order": "spins opposed in all of the Am2–Am2 pairs at 3.65 Å, none of the Am1–Am2 pairs at 3.84 Å, all at 4.00 Å and all of the Am2–Am2 pairs at 6.17 Å", "energy_meV_per_magnetic_atom": -6.9}, {"order": "spins opposed in none of the Am2–Am2 pairs at 3.65 Å, all of the Am1–Am2 pairs at 3.84 Å, none at 4.00 Å and all of the Am2–Am2 pairs at 6.17 Å", "energy_meV_per_magnetic_atom": -6.7}, {"order": "parallel spins", "energy_meV_per_magnetic_atom": 0}]}, "ground_state": {"method": "r²SCAN", "program": "dft", "energy_above_hull_meV_per_atom": 0}, "notes_on_the_results": {"notes": ["By their coarse meshes of k-points, the list's energies can be several meV off.", "Spins are opposed in all of the Am2–Am2 pairs at 3.65 Å and in all of the Am1–Am1 pairs at 3.78 Å.", "This is the lowest state found from 26 collinear starts. The list's distances and energies, per Am, are from rougher runs with fewer k-points, on the structure relaxed from parallel spins. With the full k-points, and relaxed only where that promised a gain, this state lies 7.2 meV per Am below parallel spins. Relaxing this order promised next to no gain, so its structure is the one to which the parallel start relaxed. The list leaves out further states, from −6.4 up."]}}